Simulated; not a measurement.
{"formula": "Ca2ZnSi2", "space_group": "C2/m", "property": "magnetic ground state among collinear orders", "method": {"name": "r²SCAN", "program": "dft", "known_error": "On metals with no moment on V to Ni or in an f shell in our tests, it told rightly whether a magnet has a net moment or is an antiferromagnet in 4 of 7, gave moments to 7 of 18 that have no magnetic order, and made weak magnets' moments several times too large. Its competing phases and elements may have used any of our builds. Put on one zero, their energies agreed within 0.13 meV per atom in nine of ten, but about one magnetic run in fifty ended in another state."}, "notes": ["The moments are spins alone, and a site's is that within a sphere whose radius is about 0.4 of its atom's shortest bond.", "A label such as Ca2 counts that element's sites, in the structure's order.", "The polarisation is averaged over about 0.1 eV."], "caution": "Some of these results are doubtful; see the notes after them.", "structure": {"cell": {"a": 10.98, "b": 4.251, "c": 10.58, "beta": 116.2}, "sites": [["Ca", "4i", 0.1043, 0, 0.4053], ["Ca", "4i", 0.2879, 0, 0.846], ["Zn", "4i", 0.4378, 0, 0.1842], ["Si", "4i", 0.0382, 0, 0.9126], ["Si", "4i", 0.3915, 0, 0.3929]], "relaxed_in": "r²SCAN", "starting_structure": "a calculated one from the Alexandria database"}, "values": {"magnetic_order": "ferromagnetic", "kind_of_order_is_decided_in_this_method": true, "net_moment_μB_per_formula_unit": 0.27, "magnetisation_T": 0.028, "site_moments_μB": {"Ca2": 0.03}, "spin_polarisation_at_fermi_level_percent": 58, "list_of_orders": [{"order": "parallel spins", "energy_meV_per_magnetic_atom": -8.1}, {"order": "no moments", "energy_meV_per_magnetic_atom": 0}]}, "ground_state": {"method": "r²SCAN", "program": "dft", "energy_above_hull_meV_per_atom": 57}, "notes_on_the_results": {"notes": ["By their coarse meshes of k-points, the list's energies can be several meV off.", "DFT often gives a metal weak moments that the real one lacks, so this one's may not be real.", "This is the lowest state found from seven collinear starts. The list's distances and energies, per Zn, are from rougher runs with fewer k-points, on the structure relaxed from parallel spins. With the full k-points, and relaxed only where that promised a gain, the best other state lies 7.3 meV per Zn higher. Most of the moment lies outside the spheres of the atoms that count as magnetic, so these energies aren't couplings between those atoms' spins."]}}